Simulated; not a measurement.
{"formula": "Ce3PbSn6", "space_group": "Cmmm", "property": "orbital make-up of the electronic states", "method": {"name": "r²SCAN, with Löwdin's projections of the states", "program": "our DFT code", "known_error": "In our tests on 61 crystals, our DFT code and VASP agreed within 0.05 eV on a centre and 1 point on a share nine times in ten, but another choice of orbitals often changes a share by 10 to 60% of itself, and typically moves a centre by 0.1 eV, or by 0.3 for an early metal's d and 0.7 for a metal's p."}, "notes": ["Our DFT code projects the states on free atoms' orbitals, made orthogonal by Löwdin's method, and our own script averages over energy, so counts and shares are approximate.", "A shell's centre is the mean energy of the middle 80% of its filled states, over all its element's atoms, and its marks are the means around their 10% and 90% points. Its count includes its share of the bonds, so a formally empty shell has one too.", "Energies are from the Fermi level, and states are counted down to −12 eV, or −17 for Ce 5d, Pb 6s, Pb 6p, Sn 5s and Sn 5p. A shell may have gaps between its marks, so its centre is a mean and needn't be a level. Weight in a distant band can pull a mark far out, and the centre too.", "Densities of states are of both spins, and are converged to about 5%, except beside narrow peaks and in dips. Those at the Fermi level are averaged over about 0.1 eV, so beside a steep edge they take in its tail.", "The rest of the states lies in shells that aren't named, such as most elements' outer s, or in no orbital, as between the atoms. Most metals' empty p shells aren't projected on, so their neighbours' counts and shares take in part of that weight.", "The d shell of Ce is wide enough to take in part of the neighbours' states, so its weight in the filled states and at the Fermi level can be too high.", "These states are calculated without spin–orbit coupling, which would split Ce 4f, Pb 6p and Sn 5p.", "The remaining notes are on the crystal's structure and ground state.", "r²SCAN leaves the 4f electron of trivalent Ce at the Fermi level, which can make an insulator a metal. A partly filled 4f shell has several states in r²SCAN, and a calculation can end in one that is up to 0.1 eV per atom above the lowest.", "r²SCAN can give a metal moments that are too large, or that the real one lacks, and can choose the wrong order."], "caution": "The crystal's structure or ground state is in some doubt; see the notes after the results.", "values": {"filled_shells": {"Ce 5d": {"electrons_per_atom": 2.3, "centre_eV": -2.44, "lower_mark_eV": -7.2, "upper_mark_eV": -0.5}, "Ce 4f": {"electrons_per_atom": 1.2, "centre_eV": -0.44, "lower_mark_eV": -1.3, "upper_mark_eV": -0.1}, "Pb 6s": {"electrons_per_atom": 1.6, "centre_eV": -8.53, "lower_mark_eV": -10.3, "upper_mark_eV": -3.6}, "Pb 6p": {"electrons_per_atom": 2.3, "centre_eV": -2.82, "lower_mark_eV": -7.5, "upper_mark_eV": -0.8}, "Sn 5s": {"electrons_per_atom": 1.4, "centre_eV": -7.04, "lower_mark_eV": -9.1, "upper_mark_eV": -3.4}, "Sn 5p": {"electrons_per_atom": 2.5, "centre_eV": -2.34, "lower_mark_eV": -6.3, "upper_mark_eV": -0.6}}, "states_at_the_fermi_level_per_eV_per_atom": 0.65, "mean_states_per_eV_per_atom_in_ranges_from_the_fermi_level": {"−1.5 to 0 eV": 0.78, "−0.3 to 0 eV": 0.67, "0 to 0.3 eV": 0.78, "0 to 1.5 eV": 2.11}, "shares_at_the_fermi_level_percent": {"Ce 4f": 50, "Sn 5p": 25, "Ce 5d": 15, "Pb 6p": 4, "Sn 5s": 4, "the rest": 2}, "states_at_the_fermi_level_per_eV_per_atom_of_its_element": {"Ce 5d": 0.31, "Ce 4f": 1.06, "Pb 6s": 0.032, "Pb 6p": 0.27, "Sn 5s": 0.043, "Sn 5p": 0.27}}, "structure": {"cell": {"a": 4.574, "b": 26.148, "c": 4.666}, "sites": [["Ce", "2a", 0, 0, 0], ["Ce", "4i", 0, 0.184, 0], ["Pb", "2c", 0.5, 0, 0.5], ["Sn", "4i", 0, 0.4055, 0], ["Sn", "4j", 0, 0.0955, 0.5], ["Sn", "4j", 0, 0.2877, 0.5]], "relaxed_in": "r²SCAN", "starting_structure": "a calculated one from the Open Quantum Materials Database"}, "ground_state": {"method": "r²SCAN", "program": "our DFT code", "energy_above_hull_meV_per_atom": 5, "magnetic_order": "antiferromagnetic", "kind_of_order_is_decided_in_this_method": false}, "notes_on_the_results": {"notes": ["Within 1.5 eV of the Fermi level the density of states, per eV and atom and averaged over about 0.1 eV, is highest (4.97) at +1.40 eV. Within 1.5 eV of the Fermi level it is lowest (0.57) at −0.95 eV.", "The remaining notes are on the crystal's structure and ground state.", "The magnetic order is undecided, since the lowest states are too close to rank with confidence."]}, "run_times": {"this_property": ["Our DFT code, r²SCAN single point with density of states (20 atoms, 108 k-points, 500-point k-mesh for the density of states, spin-polarised): 4.8 min on 16 vCPUs (Intel Xeon)."]}}